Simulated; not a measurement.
{"formula": "RuCd2H6", "space_group": "Fm-3m", "property": "Bader charges", "method": {"name": "r²SCAN, with Bader's analysis of the density", "program": "our DFT code", "known_error": "In our tests on over 100 crystals, our DFT code's and VASP's mean charges of an element differed by 0.01 e in the median, and by about 0.3 e at most, in perchlorates, where our DFT code's match a calculation with all the electrons."}, "notes": ["A Bader charge is not an oxidation state: in a salt it's usually smaller, and in an alloy it also counts how the atoms share the space.", "Our own script averages the atoms' charges, and gives any maximum of the density on a bond between two like atoms of a non-metal or metalloid to those atoms.", "The remaining notes are on the crystal's structure and ground state.", "The gap in r²SCAN is typically 20 to 30% too narrow, by our tests."], "caution": "The crystal's structure or ground state is in some doubt; see the notes after the results.", "structure": {"cell": {"a": 6.875}, "sites": [["Ru", "4a", 0, 0, 0], ["Cd", "8c", 0.25, 0.25, 0.25], ["H", "24e", 0.2437, 0, 0]], "relaxed_in": "r²SCAN", "starting_structure": "a calculated one from the Alexandria database"}, "values": {"mean_charges_e": {"Ru": 0.08, "Cd": 0.96, "H": -0.34}, "mean_basin_volumes_Å3": {"Ru": 14.6, "Cd": 15.6, "H": 5.9}}, "ground_state": {"method": "r²SCAN", "program": "our DFT code", "energy_above_hull_meV_per_atom": 8, "magnetic_order": "none"}, "notes_on_the_results": {"notes": ["The remaining notes are on the crystal's structure and ground state.", "The crystal lies 8 meV per atom above another structure of this formula, one from our own calculations in space group R-3."]}, "run_times": {"this_property": ["Our DFT code, r²SCAN single point with Bader charges (9 atoms, 8×8×8 k-mesh): 11 s on 4 vCPUs (Intel Xeon)."]}}